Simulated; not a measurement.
{"formula": "TeO2", "space_group": "P2_12_12_1", "property": "a calculation that gave no result", "of": {"calculation": "a search for hops in a learned potential", "settings": {"ion": "O", "by": "vacancy"}}, "method": {"name": "a search for hops in a learned potential, for the crystal as relaxed in r²SCAN", "program": "UPET 0.3.1, and the DFT code"}, "notes": ["The remaining notes are on the crystal's structure and ground state.", "The gap in r²SCAN is typically 20 to 30% too narrow, by our tests.", "With spin–orbit coupling a gap in r²SCAN is usually too narrow, so it needn't be nearer the real one than the gap without."], "structure": {"cell": {"a": 4.433, "b": 4.882, "c": 8.785}, "sites": [["Te", "4a", 0.1184, 0.0321, 0.3975], ["O", "4a", 0.1712, 0.2464, 0.2246], ["O", "4a", 0.2252, 0.3572, 0.5397]], "relaxed_in": "r²SCAN", "starting_structure": "a measured one from the Crystallography Open Database"}, "ground_state": {"method": "r²SCAN", "program": "dft", "energy_above_hull_meV_per_atom": 0, "magnetic_order": "none"}, "notes_on_the_results": {"notes": ["No barrier is given for O by vacancies, since the search in the learned potential failed to reach the saddle of a hop that may decide the barrier, and a second search, in PET-OMat, gave no sound path either. So DFT had no sound path to calculate. The search ran in the learned potential PET-MAD, in a supercell of 48 atoms that repeats every 9.8 Å, with the crystal's lattice held. The vacancy and its saddles were then relaxed again in a cell of 288 atoms (17.1 Å), whose energies are given. The potential has no notion of charge. The vacancy is lowest at O1. It is 0.33 eV higher at O2. Energies are counted from the vacancy's lowest form. The vacancy's lowest hops are one from O1 to O2, of 2.91 Å, with its saddle at 0.99 eV; one from O1 to O1, of 2.91 Å, at 1.03 eV (1.96 in the smaller cell); one from O1 to O2, of 2.83 Å, at 1.55 eV (2.08 in the smaller cell); one from O1 to O2, of 3.48 Å, at 1.91 eV (2.55 in the smaller cell); one from O1 to O2, of 3.25 Å, at 2.72 eV in the smaller cell. A saddle that is given only for the smaller cell couldn't be followed into the larger. Of 10 candidate hops, 5 were followed to a saddle. As the potential relaxes them, without DFT, the hops that it followed to a saddle cross the crystal along b at 1.03 eV, which fails a check and may be far off. That figure doesn't count as a value. Halfway along, and roughly relaxed by the potential in the smaller cell, 2 hops whose saddles weren't reached lie at 1.08 eV and 1.25 eV. The search broke down there, so that is no result. Their bands had their highest images at 10.04 eV and 17.31 eV when given up, which is no result either. The search was then repeated with PET-OMat as the potential. As the potential relaxes them, without DFT, the hops that it followed to a saddle cross the crystal along a at 0.79 eV, which fails a check and may be far off. That figure doesn't count as a value. Halfway along, and roughly relaxed by the potential in the smaller cell, one hop whose saddle wasn't reached lies at 1.08 eV. The search broke down there, so that is no result. Its band had its highest image at 18.95 eV when given up, which is no result either. Every barrier, place, length and energy here, but the perfect crystal's, comes from structures that the learned potential relaxed and DFT didn't. Fixed settings of the search for hops, unless a run says otherwise: BFGS relaxes the defect's forms to 0.015 eV/Å or for 150 steps, whichever comes first. A band starts with 5 to 9 images between its ends, and has springs of 1 eV/Å² and the improved tangent. FIRE moves it to 0.3 eV/Å or for 25 steps, and then, with its top image climbing and looser limits for the others, to 0.04 eV/Å or for 80 steps. A band that passes a resting place is split there. A top image that hasn't settled is then moved on its own, by BFGS. A hop is given up if its ends relax to other places, if over 0.12 eV/Å is left on its top image, or if an atom jumps over 2.2 Å between images. In a larger cell BFGS relaxes each form and saddle to 0.01 eV/Å or for 110 steps, with a saddle kept from moving along its band. Any band still running 120 minutes into the search is stopped, and so is any relaxation at 180 minutes. Within one search, any second potential only recalculates the energies, with no atom moved, and its figures aren't given here."]}, "run_times": {"this_calculation": ["The learned potential PET-MAD, relaxations and nudged elastic bands for a vacancy's hops (47 atoms, at least 5 paths, minima and saddles relaxed again with 287 atoms): 22 min on 16 vCPUs (AMD EPYC).", "The learned potential PET-OMat, relaxations and nudged elastic bands for a vacancy's hops (47 atoms, at least 7 paths, minima and saddles relaxed again with 287 atoms): 19 min on 16 vCPUs (AMD EPYC).", "Together these used 11 vCPU-hours."]}}